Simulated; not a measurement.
{"formula": "Ru2TiSn", "space_group": "Fm-3m", "property": "point defect", "of": {"defect": "C on Sn's site"}, "method": {"name": "r²SCAN supercell at one k-point, searched from several starting structures in PBEsol, corrected for its size, and set against HSE06's band edges", "program": "VASP 6.6.1, with our DFT code for the band edges and the permittivity, and pydefect 0.10.1 for the correction"}, "notes": ["Charges from +2 to −2 were calculated, in a supercell of 52 atoms whose images lie 9.9 Å apart. There, at one mean-value k-point, away from Γ, VASP relaxed 18 defect structures with PBEsol, and then, with r²SCAN, the best at each charge that the defect held. A relaxation stops, often at its first step in the second functional, once it is predicted to gain under 4 meV more in the first or 8 meV in the second, and that gain is counted. One that runs out of steps may have up to 50 meV left. The size correction (after Kumagai and Oba) uses a static permittivity of 58, from our DFT code's perturbation theory with r²SCAN. That functional gives this crystal a direct gap of only 0.23 eV, so the permittivity is a rough one, from a coarse k-mesh that avoids the points of high symmetry.", "An electron that might trap itself beside it wasn't sought. Only the nearest neighbours are listed, so longer bonds may be left out.", "The remaining notes are on the crystal's structure and ground state.", "In an intermetallic compound, boride, carbide or silicide of a transition metal, the gap in r²SCAN can be too wide as well as too narrow."], "caution": "Some of these results are doubtful; see the notes after them.", "values": {"stable_charges": null, "transition_levels": null, "formation_energy_with_fermi_level_at_valence_band_top_eV": null, "formation_energy_with_fermi_level_in_mid_gap_eV": null}, "structure": {"cell": {"a": 6.252}, "sites": [["Ru", "8c", 0.25, 0.25, 0.25], ["Ti", "4a", 0, 0, 0], ["Sn", "4b", 0.5, 0.5, 0.5]], "relaxed_in": "r²SCAN", "starting_structure": "a calculated one from the Materials Cloud three-dimensional crystals database, as copied in the data set Massive Atomic Diversity"}, "ground_state": {"method": "r²SCAN", "program": "our DFT code", "energy_above_hull_meV_per_atom": 0, "magnetic_order": "none"}, "notes_on_the_results": {"notes": ["The band edges are HSE06's, by our DFT code, 0.7 eV apart. Aligned by the mean electrostatic potential, HSE06's valence-band top lies 0.22 eV below r²SCAN's, and its conduction-band bottom 0.29 eV above r²SCAN's, whose gap is 0.16 eV with the supercell's settings. These values leave out spin–orbit coupling, which hardly changes the ground state's gap. Unless it is said below, a deep level stays put while those edges move, so its depth changes by that edge's shift.", "The defect's levels aren't settled, since not every starting structure settled in the search for a distortion that traps a hole there.", "What follows is what came out all the same, and none of it is settled. As the Fermi level rises through the gap, the defect's charge goes from 0 to −1, then −2. (0/−1) isn't settled: at a charge of −1, its hole might trap itself in so polar a crystal, and no distortion that would trap it was calculated. The charge of 0 may not be stable at all, since the state at a charge of −1 may lie lower. (−1/−2) isn't settled: at a charge of −1, its hole might trap itself in so polar a crystal, and no distortion that would trap it was calculated. Whatever that state's energy, the charges 0 and −2 cross 0.00 eV above the valence-band top and 0.66 eV below the conduction-band bottom.", "At a charge of 0, it has 4 Ru at 2.04 to 2.08 Å and 5 Ti at 2.24 to 3.32 Å, where Sn had 8 Ru at 2.71 Å and 6 Ti at 3.13 Å (of which 4 Ru are now 3.44 to 3.47 Å away and 1 Ti is now 4.18 Å away), and lies 1.1 Å off the site. At a charge of −2, it has 1 Ti at 1.97 Å and 4 Ru at 2.08 Å, where Sn had 8 Ru at 2.71 Å and 6 Ti at 3.13 Å (of which 4 Ru are now 3.68 to 3.72 Å away and 5 Ti are now 3.42 to 4.49 Å away), and lies 1.5 Å off the site.", "Formation energy, not settled: 3.02 eV with the Fermi level in mid-gap (3.68 eV at the valence-band top and 2.35 eV at the conduction-band bottom), under the conditions of growth that favour the defect most, with chemical potentials, counted from the elements at 0 K, of 0.00 eV for C and −0.63 eV for Sn, in equilibrium with elemental Ru and solid TiC from the Materials Project.", "Not every starting structure settled in the search for a distortion that traps a hole at a charge of 0, so a lower state at a charge of +1 may have been missed.", "These further numbers aren't settled. A state at a charge of −1 isn't counted, since a carrier might trap itself more deeply. If it is counted, then by r²SCAN's own states, at 0, −1 and −2, (−1/−2) lies 0.08 eV above the valence-band top."], "on_the_method": {"known_error": "This sort of defect wasn't checked systematically, but donors' levels deeper than 0.1 eV were 0.4 eV from measured ones on average, and anion vacancies' 0.6 eV; formation energies were 0.5 eV off for Schottky and Frenkel pairs, nearly all in halides, and a like calculation of neutral oxygen vacancies was 0.8 eV off."}}, "run_times": {"this_property": ["Our DFT code, r²SCAN single point (4 atoms, 5×5×5 k-mesh): 4 s on 4 vCPUs (Intel Xeon Platinum 8259CL).", "Our DFT code, HSE06 single point (4 atoms, 6×6×6 k-mesh): 9 s on 16 vCPUs (AMD EPYC).", "Our DFT code, HSE06 single point with band energies (4 atoms, 6×6×6 k-mesh, bands at 2 k-points): 22 s on 16 vCPUs (AMD EPYC).", "Our DFT code, r²SCAN single point with band energies (4 atoms, 7×7×7 k-mesh, bands at 4 k-points): 4 s on 4 vCPUs (AMD EPYC).", "Our DFT code, r²SCAN DFPT permittivity and Born charges with their ground state (4 atoms, 5×5×5 k-mesh): 42 s on 4 vCPUs (AMD EPYC).", "Our DFT code, r²SCAN DFPT Γ-point phonons with their ground state (4 atoms, 5×5×5 k-mesh): 69 s on 4 vCPUs (AMD EPYC).", "pydefect, finite-size charge corrections, 17 runs: 2 to 3 s each on 4 vCPUs (AMD EPYC), summing to 42 s.", "Its runs, timed or not, include those on the perfect crystal, and any on an element, but not those behind its hull of competing phases."]}}